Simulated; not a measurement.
{"formula": "Ru2ZrGe", "space_group": "Fm-3m", "property": "dielectric response", "method": {"name": "r²SCAN perturbation theory, at 0 K", "program": "dft", "known_error": "In our tests against measurements, in r²SCAN, electronic permittivities were typically 5% off (81 crystals)."}, "notes": ["The remaining notes are on the crystal's structure and ground state.", "In an intermetallic compound, boride, carbide or silicide of a transition metal, the gap in r²SCAN can be too wide as well as too narrow."], "caution": "Some of these results are doubtful; see the notes after them.", "values": {"static_permittivity": null, "electronic_permittivity": null, "ionic_permittivity": null, "refractive_index": null, "principal_refractive_indices": null, "birefringence": null, "reflectance_below_the_gap": null, "electronic_polarisability_Å3_per_formula_unit": null, "static_permittivity_tensor": null, "electronic_permittivity_tensor": null, "born_charges_e": null, "infrared_active_frequencies_cm-1": null, "permittivity_that_each_adds": null, "other_optical_frequencies_cm-1": null, "highest_polar_longitudinal_frequency_cm-1": null}, "structure": {"cell": {"a": 6.245}, "sites": [["Ru", "8c", 0.25, 0.25, 0.25], ["Zr", "4a", 0, 0, 0], ["Ge", "4b", 0.5, 0.5, 0.5]], "relaxed_in": "r²SCAN", "starting_structure": "a calculated one from the Materials Project"}, "ground_state": {"method": "r²SCAN", "program": "dft", "energy_above_hull_meV_per_atom": 0, "magnetic_order": "none"}, "notes_on_the_results": {"notes": ["The k-mesh may be coarse for the vibrations. It wasn't refined further, since a small error in their forces would change the static permittivity by under 4%.", "The numbers that follow are only as calculated, and are too unsure to count as results. In r²SCAN the least direct gap is only 0.21 eV, under our limit of 0.3 eV, below which the response to a field may not be converged.", "Electronic permittivity ε∞, with the ions held: 32.70. Well below the gap and above the vibrations, the mean gives a refractive index of 5.719. The least direct gap is only 0.21 eV in r²SCAN, whose gaps are usually too narrow, so the electronic permittivity and the figures that grow with it may be too large. In our tests r²SCAN's ε∞ was 7% above measurement in GaAs, but 29% in Cu₂O, whose band edge has d states.", "Born charges in e, as means over directions: Ru −5.25, Zr +6.06, Ge +4.45.", "Static permittivity, with the ions free and the cell held: 58.9. Of the 26.2 that the ions add to the mean permittivity, 15.9 comes from the vibration at 172 cm⁻¹ (kinetic energy 77% Ge and 23% Ru) and 10.3 from that at 224 cm⁻¹ (75% Zr and 22% Ru). The polar vibrations' mean frequency, weighted by what each adds and taken over inverse squares, is 188 cm⁻¹.", "Optical vibrations at Γ, without the longitudinal shift, in cm⁻¹: 172* (×3), 224* (×3), 225 (×3). Those marked * are infrared-active. The lowest optical vibration's kinetic energy is 77% Ge and 23% Ru, and the highest one's 100% Ru. With the field that a long polar wave brings, the highest frequency in any direction is 271 cm⁻¹, and that vibration's kinetic energy is 54% Zr and 40% Ru."]}, "run_times": {"this_property": ["r²SCAN DFPT Γ-point phonons, permittivity and Born charges with their ground state (4 atoms, 9×9×9 k-mesh, 22×22×22 k-mesh for the density and further k-points of its own for the field's response): 56 s on 4 vCPUs (AMD EPYC)."]}}